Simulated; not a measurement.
{"material": "amorphous Sc₀.₈Y₀.₂O₁.₅ on Si", "family": "amorphous insulators on silicon, germanium and other cubic channels", "design": {"channel": "Si", "host": "Sc", "guest": "Y", "share": 0.2, "nitrogen": 0}, "what": "one periodic stack of amorphous Sc₀.₈Y₀.₂O₁.₅ and Si(001), with two interfaces", "formula": "Sc37Y9O85Si88", "method": "A stack is periodic, with two abrupt interfaces on Si(001), and has no native oxide, interlayer, hydrogen or fixed charge. The insulator has just enough extra anions to take the electrons of the faces' cut bonds. The insulator was melted and quenched between the faces by the learned potential PET-MAD, with every mass set to 25 u, under restraints that keep the channel whole, its back bonds free of anions, the anions apart and the film unpolarised. Then r²SCAN relaxed it for up to about eight steps at one k-point, with the channel's inner planes held, and lined up the two sides by the potentials at their atoms. The insulator's edges are medians over 6 cells of the glass alone, which PET-MAD quenched and r²SCAN relaxed. They are from PBE0 with 1/ε∞ of exact exchange, in one snapshot of PET-MAD's zero-point and 300 K vibrations. The channel's edges are HSE06's at r²SCAN's lattice, with the valence edge raised as spin–orbit coupling raises r²SCAN's. The code is our DFT code, but for the channel's lattice and spin–orbit shift and the glass's ε∞, which are VASP's.", "check_against_measurements": {"summary": "This method failed its check, against internal photoemission from one group on 12 channels and photoemission from seven groups on silicon. Between channels, a change in the insulator's conduction edge over the channel's valence edge was 0.68 eV off (root mean square), where 0.5 was allowed and predicting no change gives 0.70. A change of insulator was 0.69 eV off for electrons, against 0.64, and 0.87 for holes, against 0.92. Without silica, both were about twice as far off as predicting no change. Against internal photoemission, the conduction edges of insulators other than silica lay 0.5 eV too low on silicon, on average, and 0.5 eV too high on germanium. Barriers for holes were 0.7 eV too high on average, and Al₂O₃'s and HfO₂'s on silicon 0.9 to 2.3 eV too high. Nine of the alloy channels weren't compared, SiGe among them. The channel's gap, which the barrier for electrons subtracts, is unchecked, as are the density, the permittivity and the bonds.", "properties": {}}, "caveats": ["The potential feels no long-range field, and it sets where the ions near the interface end up, and so the interface's dipole. Melting eight pairs again in r²SCAN moved their mean barriers by up to 0.7 eV, and the standard errors leave that out.", "A stack has a gap if r²SCAN gives it over 0.3 eV at its one k-point. The others are averaged in, and the mean is unsound if they are the majority.", "By our own rule, a cell is partly crystallised if its cations' strongest Bragg peak is over half a perfect crystal's. Glassy ones have 0.15 to 0.4 of it, and some lie between.", "The hybrid's gaps of these glasses can miss those of real films by about 2 eV either way. Silica's is 9.9 eV against a measured 8.9 (Afanas'ev and Stesmans, 2000)."], "against_photoemission": "This very pair wasn't compared. In the check's Sc₂O₃ on Si, the insulator's conduction edge over the channel's valence edge is 0.33 eV below one group's measured value, and the barrier for holes is 0.51 eV above what follows from that group's gap of the insulator. This design may miss by another amount.", "this_stack": {"electron_barrier_ev": 2.055, "hole_barrier_ev": 2.782, "r2scan_gap_at_one_k_point_ev": 1.221}, "mean_of_all_stacks": {"electron_barrier_ev": 1.715, "hole_barrier_ev": 3.122, "percent_with_a_gap": 100.0}, "partly_crystallised": false, "strongest_bragg_peak_of_the_cations": 0.236, "mean_atom_of_the_channel_faces": {"bonds_to_insulator_anions": 2.0, "bonds_to_insulator_cations": 0.0, "bonds_along_the_face": 0.0, "share_with_under_four_bonds": 0.0}, "largest_force_left_ev_angstrom": 0.123, "quench_ps": 13.8, "structure_from_learned_potential": {"lattice_angstrom": [[10.88, 0.0, 0.0], [0.0, 10.88, 0.0], [0.0, 0.0, 31.489]], "sites_fractional": [["Si", 0.9671, 0.9815, 0.4372], ["Si", 0.2819, 0.2776, 0.4291], ["Si", 0.0248, 0.5156, 0.4382], ["Si", 0.2331, 0.7228, 0.4378], ["Si", 0.5142, 0.0366, 0.428], ["Si", 0.7429, 0.2225, 0.4343], ["Si", 0.4983, 0.472, 0.4296], ["Si", 0.7486, 0.7846, 0.4379], ["Si", 0.128, 0.3828, 0.3896], ["Si", 0.3729, 0.1326, 0.3846], ["Si", 0.1224, 0.8727, 0.3963], ["Si", 0.3766, 0.6205, 0.3915], ["Si", 0.6387, 0.3674, 0.3885], ["Si", 0.8769, 0.1188, 0.388], ["Si", 0.6204, 0.8825, 0.3884], ["Si", 0.8692, 0.6279, 0.398], ["Si", 0.0023, 0.2514, 0.3469], ["Si", 0.2446, 0.9953, 0.3478], ["Si", 0.9972, 0.7492, 0.3499], ["Si", 0.253, 0.5023, 0.3453], ["Si", 0.5053, 0.2533, 0.344], ["Si", 0.749, 0.0006, 0.3444], ["Si", 0.4978, 0.7493, 0.347], ["Si", 0.7561, 0.5042, 0.3481], ["Si", 0.125, 0.125, 0.3023], ["Si", 0.375, 0.375, 0.3023], ["Si", 0.125, 0.625, 0.3023], ["Si", 0.375, 0.875, 0.3023], ["Si", 0.625, 0.125, 0.3023], ["Si", 0.875, 0.375, 0.3023], ["Si", 0.625, 0.625, 0.3023], ["Si", 0.875, 0.875, 0.3023], ["Si", 0.0, 0.0, 0.2591], ["Si", 0.25, 0.25, 0.2591], ["Si", 0.0, 0.5, 0.2591], ["Si", 0.25, 0.75, 0.2591], ["Si", 0.5, 0.0, 0.2591], ["Si", 0.75, 0.25, 0.2591], ["Si", 0.5, 0.5, 0.2591], ["Si", 0.75, 0.75, 0.2591], ["Si", 0.125, 0.375, 0.2159], ["Si", 0.375, 0.125, 0.2159], ["Si", 0.125, 0.875, 0.2159], ["Si", 0.375, 0.625, 0.2159], ["Si", 0.625, 0.375, 0.2159], ["Si", 0.875, 0.125, 0.2159], ["Si", 0.625, 0.875, 0.2159], ["Si", 0.875, 0.625, 0.2159], ["Si", 0.0, 0.25, 0.1728], ["Si", 0.25, 0.0, 0.1728], ["Si", 0.0, 0.75, 0.1728], ["Si", 0.25, 0.5, 0.1728], ["Si", 0.5, 0.25, 0.1728], ["Si", 0.75, 0.0, 0.1728], ["Si", 0.5, 0.75, 0.1728], ["Si", 0.75, 0.5, 0.1728], ["Si", 0.125, 0.125, 0.1296], ["Si", 0.375, 0.375, 0.1296], ["Si", 0.125, 0.625, 0.1296], ["Si", 0.375, 0.875, 0.1296], ["Si", 0.625, 0.125, 0.1296], ["Si", 0.875, 0.375, 0.1296], ["Si", 0.625, 0.625, 0.1296], ["Si", 0.875, 0.875, 0.1296], ["Si", 0.0021, 0.0017, 0.0858], ["Si", 0.2521, 0.2462, 0.0859], ["Si", 0.0002, 0.503, 0.086], ["Si", 0.2477, 0.7483, 0.085], ["Si", 0.5048, 0.998, 0.0857], ["Si", 0.7484, 0.2495, 0.0851], ["Si", 0.4973, 0.5044, 0.0861], ["Si", 0.7464, 0.7513, 0.0855], ["Si", 0.1325, 0.38, 0.0441], ["Si", 0.3813, 0.1218, 0.0428], ["Si", 0.1275, 0.8791, 0.0418], ["Si", 0.3718, 0.6232, 0.0404], ["Si", 0.6193, 0.3784, 0.0434], ["Si", 0.8768, 0.1237, 0.0412], ["Si", 0.6221, 0.8714, 0.0392], ["Si", 0.8734, 0.6296, 0.0427], ["Si", 0.9837, 0.2804, 0.0042], ["Si", 0.2769, 0.9807, 0.9986], ["Si", 0.9823, 0.7724, 0.0004], ["Si", 0.275, 0.4734, 0.9958], ["Si", 0.4851, 0.266, 0.9994], ["Si", 0.7736, 0.976, 0.998], ["Si", 0.4747, 0.7623, 0.9952], ["Si", 0.7585, 0.4887, 0.001], ["O", 0.1229, 0.6243, 0.4555], ["O", 0.7139, 0.9416, 0.6758], ["Y", 0.8475, 0.7628, 0.5572], ["Sc", 0.471, 0.6647, 0.5024], ["O", 0.3786, 0.0002, 0.7192], ["O", 0.5438, 0.5724, 0.5563], ["O", 0.2805, 0.1348, 0.5596], ["O", 0.7102, 0.7682, 0.6099], ["Sc", 0.2199, 0.0328, 0.6852], ["O", 0.9317, 0.9064, 0.6195], ["O", 0.1869, 0.1748, 0.7317], ["O", 0.8089, 0.5691, 0.5361], ["Sc", 0.8282, 0.5758, 0.7572], ["O", 0.8179, 0.2561, 0.8899], ["Sc", 0.0259, 0.0839, 0.7503], ["O", 0.5249, 0.0624, 0.5578], ["O", 0.3913, 0.3817, 0.7107], ["O", 0.5163, 0.2645, 0.8162], ["Y", 0.4876, 0.7113, 0.6082], ["O", 0.9716, 0.0018, 0.8057], ["O", 0.5197, 0.8952, 0.8003], ["O", 0.884, 0.6841, 0.7057], ["O", 0.3016, 0.762, 0.4812], ["O", 0.6571, 0.4162, 0.758], ["O", 0.2031, 0.8237, 0.7892], ["Sc", 0.6804, 0.3696, 0.822], ["O", 0.7323, 0.5076, 0.9498], ["Sc", 0.4098, 0.1699, 0.518], ["O", 0.8687, 0.3799, 0.9937], ["O", 0.4499, 0.5772, 0.8563], ["O", 0.254, 0.3749, 0.6033], ["Sc", 0.0388, 0.8321, 0.8238], ["O", 0.9077, 0.4068, 0.7321], ["O", 0.3258, 0.0922, 0.8049], ["O", 0.3967, 0.3661, 0.4425], ["O", 0.4257, 0.6441, 0.769], ["O", 0.5003, 0.9154, 0.6329], ["O", 0.5251, 0.689, 0.9542], ["Sc", 0.0579, 0.7289, 0.7139], ["Sc", 0.5835, 0.5795, 0.9062], ["O", 0.0542, 0.7666, 0.5571], ["Sc", 0.1344, 0.5232, 0.6219], ["O", 0.6576, 0.7736, 0.4794], ["O", 0.8895, 0.1429, 0.7152], ["Sc", 0.1967, 0.6507, 0.5339], ["O", 0.5913, 0.3962, 0.8821], ["Y", 0.5257, 0.538, 0.7212], ["O", 0.291, 0.2809, 0.8836], ["Sc", 0.097, 0.8305, 0.6145], ["O", 0.0052, 0.1822, 0.6361], ["Sc", 0.8657, 0.6473, 0.8558], ["Y", 0.2541, 0.6216, 0.8028], ["O", 0.6859, 0.718, 0.8781], ["Sc", 0.4189, 0.3849, 0.8545], ["O", 0.1152, 0.4057, 0.6748], ["Sc", 0.3489, 0.9285, 0.7783], ["O", 0.8644, 0.8767, 0.4525], ["O", 0.7344, 0.0197, 0.95], ["Sc", 0.8865, 0.0495, 0.656], ["Sc", 0.3913, 0.4546, 0.5649], ["O", 0.2344, 0.2241, 0.4749], ["O", 0.7461, 0.3179, 0.6702], ["Sc", 0.1502, 0.2208, 0.5963], ["O", 0.5678, 0.6576, 0.6695], ["Sc", 0.5474, 0.0263, 0.6886], ["Y", 0.3951, 0.2292, 0.7545], ["Sc", 0.6471, 0.2793, 0.6199], ["O", 0.4538, 0.014, 0.4751], ["Sc", 0.9257, 0.1589, 0.8375], ["O", 0.4872, 0.8076, 0.5451], ["O", 0.5883, 0.1416, 0.739], ["Sc", 0.9333, 0.4421, 0.5524], ["Sc", 0.3829, 0.0435, 0.6055], ["O", 0.994, 0.4239, 0.4776], ["Sc", 0.6672, 0.9516, 0.6058], ["O", 0.8008, 0.251, 0.4807], ["O", 0.3372, 0.5451, 0.5127], ["O", 0.0977, 0.5165, 0.5555], ["O", 0.0253, 0.2746, 0.9538], ["O", 0.9514, 0.4591, 0.6156], ["Sc", 0.7581, 0.8829, 0.8995], ["O", 0.7502, 0.9466, 0.5438], ["O", 0.1304, 0.5873, 0.7503], ["Sc", 0.6541, 0.4528, 0.5279], ["O", 0.9301, 0.7014, 0.7985], ["O", 0.3744, 0.8721, 0.9832], ["Sc", 0.726, 0.7507, 0.6781], ["O", 0.6743, 0.6732, 0.7475], ["O", 0.0827, 0.1485, 0.8741], ["O", 0.9097, 0.8266, 0.8751], ["O", 0.3742, 0.3617, 0.9848], ["O", 0.2231, 0.5151, 0.9503], ["O", 0.7542, 0.5405, 0.8219], ["Sc", 0.5793, 0.928, 0.5148], ["Sc", 0.0504, 0.2435, 0.4855], ["Y", 0.1145, 0.3862, 0.7425], ["O", 0.9588, 0.5224, 0.8943], ["O", 0.8716, 0.8667, 0.9838], ["O", 0.7509, 0.3288, 0.565], ["O", 0.4926, 0.3258, 0.5322], ["Sc", 0.9396, 0.3465, 0.6633], ["O", 0.5032, 0.4014, 0.6204], ["Sc", 0.8801, 0.3907, 0.9255], ["O", 0.5719, 0.5247, 0.4709], ["Y", 0.6071, 0.0805, 0.8064], ["O", 0.9951, 0.0675, 0.4783], ["O", 0.6309, 0.1236, 0.4442], ["Y", 0.8248, 0.1471, 0.5442], ["Sc", 0.1745, 0.1972, 0.924], ["O", 0.0083, 0.2475, 0.5461], ["O", 0.2707, 0.1625, 0.6434], ["O", 0.2404, 0.935, 0.6291], ["O", 0.2785, 0.3765, 0.8008], ["Sc", 0.3723, 0.3164, 0.6517], ["O", 0.5083, 0.1626, 0.6473], ["O", 0.0445, 0.7157, 0.9592], ["Sc", 0.2029, 0.2157, 0.829], ["O", 0.1073, 0.689, 0.6557], ["O", 0.7587, 0.1137, 0.6114], ["Sc", 0.6716, 0.1653, 0.9137], ["O", 0.0716, 0.9374, 0.7095], ["Y", 0.5784, 0.7021, 0.8084], ["Sc", 0.1116, 0.6161, 0.9143], ["O", 0.2958, 0.6307, 0.5926], ["O", 0.6843, 0.0293, 0.8694], ["O", 0.5565, 0.2135, 0.9586], ["O", 0.2232, 0.058, 0.9594], ["O", 0.039, 0.2419, 0.7965], ["O", 0.7691, 0.214, 0.8022], ["Sc", 0.7579, 0.2728, 0.7327], ["O", 0.1363, 0.6872, 0.8578]]}, "structure_after_r2scan": {"lattice_angstrom": [[10.88, 0.0, 0.0], [0.0, 10.88, 0.0], [0.0, 0.0, 31.489]], "sites_fractional": [["Si", 0.9653, 0.9912, 0.4357], ["Si", 0.2814, 0.2738, 0.4268], ["Si", 0.0229, 0.5081, 0.4363], ["Si", 0.2256, 0.7205, 0.4386], ["Si", 0.5102, 0.0343, 0.4256], ["Si", 0.7258, 0.2338, 0.4338], ["Si", 0.4905, 0.4751, 0.4263], ["Si", 0.757, 0.7842, 0.4358], ["Si", 0.1271, 0.38, 0.3883], ["Si", 0.3711, 0.1302, 0.3824], ["Si", 0.1217, 0.8763, 0.3973], ["Si", 0.3701, 0.6252, 0.3911], ["Si", 0.632, 0.3729, 0.3859], ["Si", 0.8695, 0.128, 0.3893], ["Si", 0.6204, 0.8798, 0.3885], ["Si", 0.8704, 0.6252, 0.3973], ["Si", 0.0002, 0.2502, 0.3464], ["Si", 0.2429, 0.993, 0.3468], ["Si", 0.9984, 0.7497, 0.35], ["Si", 0.2524, 0.5015, 0.3447], ["Si", 0.5037, 0.2525, 0.3428], ["Si", 0.7484, 0.0019, 0.3448], ["Si", 0.4971, 0.7488, 0.3466], ["Si", 0.7562, 0.5051, 0.3468], ["Si", 0.125, 0.125, 0.3023], ["Si", 0.375, 0.375, 0.3023], ["Si", 0.125, 0.625, 0.3023], ["Si", 0.375, 0.875, 0.3023], ["Si", 0.625, 0.125, 0.3023], ["Si", 0.875, 0.375, 0.3023], ["Si", 0.625, 0.625, 0.3023], ["Si", 0.875, 0.875, 0.3023], ["Si", 0.0, 0.0, 0.2591], ["Si", 0.25, 0.25, 0.2591], ["Si", 0.0, 0.5, 0.2591], ["Si", 0.25, 0.75, 0.2591], ["Si", 0.5, 0.0, 0.2591], ["Si", 0.75, 0.25, 0.2591], ["Si", 0.5, 0.5, 0.2591], ["Si", 0.75, 0.75, 0.2591], ["Si", 0.125, 0.375, 0.2159], ["Si", 0.375, 0.125, 0.2159], ["Si", 0.125, 0.875, 0.2159], ["Si", 0.375, 0.625, 0.2159], ["Si", 0.625, 0.375, 0.2159], ["Si", 0.875, 0.125, 0.2159], ["Si", 0.625, 0.875, 0.2159], ["Si", 0.875, 0.625, 0.2159], ["Si", 0.0, 0.25, 0.1728], ["Si", 0.25, 0.0, 0.1728], ["Si", 0.0, 0.75, 0.1728], ["Si", 0.25, 0.5, 0.1728], ["Si", 0.5, 0.25, 0.1728], ["Si", 0.75, 0.0, 0.1728], ["Si", 0.5, 0.75, 0.1728], ["Si", 0.75, 0.5, 0.1728], ["Si", 0.125, 0.125, 0.1296], ["Si", 0.375, 0.375, 0.1296], ["Si", 0.125, 0.625, 0.1296], ["Si", 0.375, 0.875, 0.1296], ["Si", 0.625, 0.125, 0.1296], ["Si", 0.875, 0.375, 0.1296], ["Si", 0.625, 0.625, 0.1296], ["Si", 0.875, 0.875, 0.1296], ["Si", 0.0023, 0.001, 0.086], ["Si", 0.2528, 0.2456, 0.0859], ["Si", 0.0014, 0.5011, 0.0859], ["Si", 0.2489, 0.7472, 0.0848], ["Si", 0.5041, 0.999, 0.0861], ["Si", 0.7494, 0.2477, 0.0856], ["Si", 0.4964, 0.5041, 0.0861], ["Si", 0.7473, 0.7506, 0.086], ["Si", 0.1315, 0.3761, 0.0431], ["Si", 0.382, 0.1221, 0.0424], ["Si", 0.1275, 0.8788, 0.0422], ["Si", 0.3733, 0.6232, 0.039], ["Si", 0.6183, 0.3746, 0.0446], ["Si", 0.8755, 0.1209, 0.0409], ["Si", 0.6227, 0.8725, 0.0406], ["Si", 0.8745, 0.6285, 0.0431], ["Si", 0.979, 0.2778, 0.0036], ["Si", 0.2759, 0.9813, 0.9992], ["Si", 0.984, 0.7703, 0.0011], ["Si", 0.2767, 0.4682, 0.9961], ["Si", 0.4893, 0.2633, 0.9985], ["Si", 0.7737, 0.9707, 0.9985], ["Si", 0.4781, 0.7691, 0.9957], ["Si", 0.7561, 0.4868, 0.0037], ["O", 0.1159, 0.6199, 0.454], ["O", 0.6911, 0.939, 0.6695], ["Y", 0.8193, 0.7501, 0.5424], ["Sc", 0.4556, 0.6444, 0.5036], ["O", 0.3626, 0.9687, 0.7148], ["O", 0.5354, 0.5526, 0.5548], ["O", 0.2602, 0.1296, 0.5587], ["O", 0.7036, 0.7687, 0.6005], ["Sc", 0.2029, 0.017, 0.6863], ["O", 0.9124, 0.8844, 0.6389], ["O", 0.1474, 0.1584, 0.7241], ["O", 0.797, 0.5523, 0.5309], ["Sc", 0.8413, 0.5685, 0.7597], ["O", 0.8024, 0.2428, 0.8867], ["Sc", 0.013, 0.0635, 0.7517], ["O", 0.5031, 0.0422, 0.5561], ["O", 0.3882, 0.375, 0.7117], ["O", 0.5347, 0.2298, 0.8321], ["Y", 0.4942, 0.6947, 0.6077], ["O", 0.9721, 0.993, 0.8103], ["O", 0.5084, 0.8856, 0.7988], ["O", 0.8759, 0.6788, 0.7067], ["O", 0.2919, 0.7519, 0.4835], ["O", 0.6167, 0.372, 0.764], ["O", 0.2117, 0.8117, 0.7996], ["Sc", 0.6965, 0.3464, 0.8276], ["O", 0.7201, 0.5053, 0.9533], ["Sc", 0.3956, 0.1562, 0.5176], ["O", 0.8638, 0.3777, 0.9942], ["O", 0.4387, 0.5748, 0.86], ["O", 0.246, 0.3649, 0.6051], ["Sc", 0.0365, 0.8236, 0.8265], ["O", 0.8967, 0.3879, 0.7308], ["O", 0.3263, 0.0995, 0.7984], ["O", 0.392, 0.3677, 0.4392], ["O", 0.4171, 0.6307, 0.768], ["O", 0.4776, 0.9, 0.629], ["O", 0.538, 0.7102, 0.9532], ["Sc", 0.0522, 0.7167, 0.7154], ["Sc", 0.5836, 0.5814, 0.9088], ["O", 0.0231, 0.7583, 0.5572], ["Sc", 0.1262, 0.5148, 0.6231], ["O", 0.6806, 0.7669, 0.4804], ["O", 0.8666, 0.1092, 0.7178], ["Sc", 0.1864, 0.6421, 0.5363], ["O", 0.6054, 0.4132, 0.8812], ["Y", 0.5314, 0.5367, 0.7215], ["O", 0.296, 0.2756, 0.8867], ["Sc", 0.0675, 0.8175, 0.6157], ["O", 0.9827, 0.1781, 0.636], ["Sc", 0.8818, 0.6254, 0.8547], ["Y", 0.2481, 0.6063, 0.8046], ["O", 0.6922, 0.6943, 0.8743], ["Sc", 0.4272, 0.3791, 0.8607], ["O", 0.1045, 0.394, 0.6738], ["Sc", 0.3394, 0.927, 0.7772], ["O", 0.8702, 0.8794, 0.4503], ["O", 0.73, 0.0089, 0.9502], ["Sc", 0.854, 0.0518, 0.6562], ["Sc", 0.3842, 0.4396, 0.5662], ["O", 0.2427, 0.2161, 0.4733], ["O", 0.7376, 0.2904, 0.6709], ["Sc", 0.1369, 0.2129, 0.5999], ["O", 0.5929, 0.6592, 0.6698], ["Sc", 0.5275, 0.0122, 0.6875], ["Y", 0.4391, 0.2579, 0.764], ["Sc", 0.6348, 0.27, 0.6198], ["O", 0.4468, 0.0084, 0.4721], ["Sc", 0.9343, 0.1529, 0.8392], ["O", 0.4925, 0.7897, 0.5431], ["O", 0.5826, 0.1207, 0.74], ["Sc", 0.9206, 0.436, 0.5551], ["Sc", 0.3567, 0.0273, 0.6043], ["O", 0.9957, 0.4116, 0.475], ["Sc", 0.6389, 0.9521, 0.599], ["O", 0.7548, 0.2756, 0.4828], ["O", 0.3203, 0.5286, 0.5142], ["O", 0.0877, 0.5075, 0.5571], ["O", 0.0113, 0.2665, 0.9525], ["O", 0.9375, 0.4617, 0.6175], ["Sc", 0.7598, 0.8571, 0.9026], ["O", 0.7349, 0.952, 0.5386], ["O", 0.118, 0.5699, 0.7528], ["Sc", 0.6474, 0.4302, 0.523], ["O", 0.9259, 0.7031, 0.797], ["O", 0.3748, 0.8751, 0.983], ["Sc", 0.7538, 0.7613, 0.6643], ["O", 0.6698, 0.627, 0.7618], ["O", 0.0893, 0.1457, 0.8752], ["O", 0.9116, 0.8101, 0.8775], ["O", 0.3801, 0.3613, 0.9841], ["O", 0.2205, 0.5016, 0.9501], ["O", 0.8127, 0.4878, 0.8204], ["Sc", 0.569, 0.9163, 0.5103], ["Sc", 0.0656, 0.2435, 0.4899], ["Y", 0.1063, 0.3653, 0.7409], ["O", 0.9475, 0.5112, 0.9028], ["O", 0.8711, 0.861, 0.9832], ["O", 0.7412, 0.3252, 0.5667], ["O", 0.4826, 0.3091, 0.5328], ["Sc", 0.9247, 0.3435, 0.6635], ["O", 0.4933, 0.3946, 0.6228], ["Sc", 0.8554, 0.3795, 0.9265], ["O", 0.561, 0.521, 0.4692], ["Y", 0.6165, 0.0552, 0.8074], ["O", 0.9849, 0.0808, 0.4774], ["O", 0.6241, 0.1233, 0.4412], ["Y", 0.8117, 0.1488, 0.5403], ["Sc", 0.1726, 0.2, 0.9262], ["O", 0.9966, 0.2472, 0.5476], ["O", 0.2603, 0.1494, 0.6439], ["O", 0.2052, 0.9311, 0.6258], ["O", 0.3026, 0.3712, 0.8065], ["Sc", 0.3644, 0.3025, 0.6541], ["O", 0.498, 0.1499, 0.6456], ["O", 0.051, 0.7166, 0.9601], ["Sc", 0.2128, 0.2118, 0.8306], ["O", 0.1004, 0.6778, 0.6561], ["O", 0.7407, 0.1059, 0.6056], ["Sc", 0.6623, 0.1401, 0.9112], ["O", 0.0804, 0.9093, 0.7206], ["Y", 0.5571, 0.6944, 0.812], ["Sc", 0.1031, 0.6024, 0.9172], ["O", 0.2911, 0.6222, 0.5921], ["O", 0.6846, 0.9965, 0.87], ["O", 0.5586, 0.2134, 0.9562], ["O", 0.2208, 0.0573, 0.9596], ["O", 0.0489, 0.2349, 0.7977], ["O", 0.777, 0.1921, 0.8006], ["Sc", 0.7491, 0.2499, 0.7349], ["O", 0.1061, 0.6528, 0.8567]]}, "definitions": "The barrier for holes is the channel's valence edge less the insulator's, and that for electrons is the insulator's conduction edge less the channel's. By our own rule, the glass's valence edge passes over one filled level for every 20 anions, which in oxides usually puts it 0.2 to 0.7 eV under the highest, and with nitrogen can put it further. Its conduction edge passes over up to as many empty levels that are spread over fewer than ten atoms.", "run_times": ["r²SCAN and HSE06 on the channel's crystal in our DFT code (8 atoms): 26 s on 16 vCPUs (Intel Xeon).", "melt, quench and vibrations of the glass with PET-MAD, 6 runs (100 atoms): 1,062 to 2,041 s each on 4 vCPUs (AMD EPYC, Intel Xeon).", "r²SCAN relaxation of the glass in our DFT code, 6 runs (100 atoms): 71 to 405 s each on 16 vCPUs (AMD EPYC, Intel Xeon).", "levels of the glass in our DFT code, once with HSE06 and twice with dielectric-dependent PBE0, 6 runs (100 atoms): 217 to 459 s each on 16 vCPUs (AMD EPYC, Intel Xeon).", "melt and quench of the insulator on the channel with PET-MAD, 10 runs (219 atoms): 789 to 1,139 s each on 16 vCPUs (AMD EPYC).", "r²SCAN relaxation of the stack in our DFT code, 10 runs (219 atoms): 99 to 180 s each on 16 vCPUs (AMD EPYC, Intel Xeon)."]}